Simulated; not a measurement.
{"formula": "C12H24Si3", "space_group": "Fdd2", "property": "electric field gradients and quadrupole couplings", "method": {"name": "r²SCAN+rVV10", "program": "dft", "known_error": "In our tests on 74 crystals, 83 quadrupole couplings of various elements lay typically 10% from the measured ones, and within 25% four times in five, though small ones can be far off."}, "notes": ["The gradients are for atoms at rest. Vzz is the tensor's principal value of largest size. A coupling is the size of eQVzz/h, for the isotope's tabulated quadrupole moment Q (Stone, IAEA, INDC(NDS)-0833, 2021). A site's number counts its element's sites in the structure's order.", "Our tests had no ²H. Where water or a CH₃, NH₃ or NH₄ group turns, a measured coupling is an average, and can be far smaller.", "The remaining notes are on the crystal's structure and ground state.", "In a crystal of molecules, the gap in r²SCAN+rVV10 was typically 35 to 45% narrower than by G₀W₀ in our tests."], "caution": "Some of these results are doubtful; see the notes after them.", "structure": {"cell": {"a": 18.302, "b": 30.57, "c": 5.721}, "sites": [["Si", "8a", 0, 0, 0], ["Si", "16b", 0.0657, 0.1753, 0.7759], ["C", "16b", -0.006, 0.1563, 0.984], ["C", "16b", 0.0269, 0.2129, 0.5512], ["C", "16b", 0.0459, 0.0416, 0.1867], ["C", "16b", 0.0672, 0.4732, 0.3109], ["C", "16b", 0.1137, 0.4548, 0.1935], ["C", "16b", 0.1098, 0.127, 0.636], ["H", "16b", 0.0046, 0.0588, 0.2898], ["H", "16b", 0.0067, 0.243, 0.631], ["H", "16b", 0.019, 0.3027, -0.038], ["H", "16b", 0.0186, 0.141, 0.1375], ["H", "16b", 0.0411, 0.3171, 0.544], ["H", "16b", 0.0404, 0.3682, 0.3988], ["H", "16b", 0.0676, 0.2212, 0.4188], ["H", "16b", 0.0686, 0.1058, 0.5572], ["H", "16b", 0.0764, 0.0655, 0.084], ["H", "16b", 0.0831, 0.0256, 0.3094], ["H", "16b", 0.1023, 0.3869, 0.7486], ["H", "16b", 0.1098, 0.3575, 0.0132]], "relaxed_in": "r²SCAN+rVV10", "starting_structure": "a measured one from the Crystallography Open Database"}, "values": {"sites": {"Si1": {"Vzz_1e21_V_per_m2": -2.98, "asymmetry": 0.93}, "Si2": {"Vzz_1e21_V_per_m2": 3.37, "asymmetry": 0.08}, "C1": {"Vzz_1e21_V_per_m2": -1.03, "asymmetry": 0.12}, "C2": {"Vzz_1e21_V_per_m2": -0.91, "asymmetry": 0.23}, "C3": {"Vzz_1e21_V_per_m2": -0.78, "asymmetry": 0.13}, "C4": {"Vzz_1e21_V_per_m2": -4.03, "asymmetry": 0.01}, "C5": {"Vzz_1e21_V_per_m2": -4.32, "asymmetry": 0.02}, "C6": {"Vzz_1e21_V_per_m2": -1.05, "asymmetry": 0.19}, "H1": {"Vzz_1e21_V_per_m2": 2.84, "asymmetry": 0.01, "Vzz_axis": "towards a neighbouring C", "isotope": "2H", "quadrupole_coupling_size_MHz": 0.196, "highest_NQR_line_MHz": 0.148}, "H2": {"Vzz_1e21_V_per_m2": 2.87, "asymmetry": 0.03, "Vzz_axis": "towards a neighbouring C", "isotope": "2H", "quadrupole_coupling_size_MHz": 0.198, "highest_NQR_line_MHz": 0.15}, "H3": {"Vzz_1e21_V_per_m2": 2.86, "asymmetry": 0.02, "Vzz_axis": "towards a neighbouring C", "isotope": "2H", "quadrupole_coupling_size_MHz": 0.198, "highest_NQR_line_MHz": 0.149}, "H4": {"Vzz_1e21_V_per_m2": 2.87, "asymmetry": 0.02, "Vzz_axis": "towards a neighbouring C", "isotope": "2H", "quadrupole_coupling_size_MHz": 0.198, "highest_NQR_line_MHz": 0.15}, "H5": {"Vzz_1e21_V_per_m2": 2.88, "asymmetry": 0.03, "Vzz_axis": "towards a neighbouring C", "isotope": "2H", "quadrupole_coupling_size_MHz": 0.199, "highest_NQR_line_MHz": 0.151}, "H6": {"Vzz_1e21_V_per_m2": 2.81, "asymmetry": 0.02, "Vzz_axis": "towards a neighbouring C", "isotope": "2H", "quadrupole_coupling_size_MHz": 0.194, "highest_NQR_line_MHz": 0.147}, "H7": {"Vzz_1e21_V_per_m2": 2.82, "asymmetry": 0.02, "Vzz_axis": "towards a neighbouring C", "isotope": "2H", "quadrupole_coupling_size_MHz": 0.195, "highest_NQR_line_MHz": 0.147}, "H8": {"Vzz_1e21_V_per_m2": 2.85, "asymmetry": 0.03, "Vzz_axis": "towards a neighbouring C", "isotope": "2H", "quadrupole_coupling_size_MHz": 0.197, "highest_NQR_line_MHz": 0.149}, "H9": {"Vzz_1e21_V_per_m2": 2.9, "asymmetry": 0.03, "Vzz_axis": "towards a neighbouring C", "isotope": "2H", "quadrupole_coupling_size_MHz": 0.2, "highest_NQR_line_MHz": 0.151}, "H10": {"Vzz_1e21_V_per_m2": 2.83, "asymmetry": 0.02, "Vzz_axis": "towards a neighbouring C", "isotope": "2H", "quadrupole_coupling_size_MHz": 0.195, "highest_NQR_line_MHz": 0.147}, "H11": {"Vzz_1e21_V_per_m2": 2.87, "asymmetry": 0.03, "Vzz_axis": "towards a neighbouring C", "isotope": "2H", "quadrupole_coupling_size_MHz": 0.199, "highest_NQR_line_MHz": 0.15}, "H12": {"Vzz_1e21_V_per_m2": 2.89, "asymmetry": 0.03, "Vzz_axis": "towards a neighbouring C", "isotope": "2H", "quadrupole_coupling_size_MHz": 0.2, "highest_NQR_line_MHz": 0.151}}}, "ground_state": {"method": "r²SCAN+rVV10", "program": "dft", "energy_above_hull_meV_per_atom": 142, "magnetic_order": "none"}, "notes_on_the_results": {"notes": ["Where the asymmetry is near 1, Vzz's sign and axis say little.", "The remaining notes are on the crystal's structure and ground state.", "Its volume ends 8% smaller than in the measured structure from which it began. The calculation leaves out thermal and zero-point expansion."]}, "run_times": {"this_property": ["r²SCAN+rVV10 single point with electric field gradients (78 atoms, 81 k-points): 34 s on 16 vCPUs (AMD EPYC)."]}}